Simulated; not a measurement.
{"formula": "La3Cu4Sn2Ge2", "space_group": "Immm", "property": "optical response and colour of a metal", "method": {"name": "r²SCAN", "program": "dft", "known_error": "In our tests on 21 metals, its reflectance near 633 nm missed the measured one by 4 percentage points in the median, but by 19 to 28 in copper, TiN and AuAl₂, and in an earlier test by 38 in VN."}, "notes": ["The spectrum is that of independent particles, without local fields or spin–orbit coupling. The free electrons' damping isn't calculated, but taken as 0.1 eV. The transitions between bands are smeared by 0.1 eV, and their lifetimes, which would smooth peaks and dips, are left out.", "A reflectance is a flat surface's at normal incidence, and the colour is that of its mirror reflection in daylight. They and ε are means over polarisations. The film is free-standing and has that mean ε, and the sunlight is AM1.5G. The sphere is far smaller than the wavelength, and a value for a range is a mean over photon energy.", "r²SCAN puts the filled d bands of Cu too high, so any transitions from them begin too low, in a true metal by some tenths of an eV. r²SCAN misplaces the f levels of La, so the transitions from or to them are unreliable.", "The lowest plasmon is taken as the first energy at which ε₁ rises through zero with an ε₂ under 2, or under 5 if that zero is sharp. The strongest peak of energy loss can lie far higher. Over 8 eV ε₁ often grazes zero, so the plasmon can be many eV wide, and another zero could have counted. Its energy hasn't been tested against measurement."], "values": {"unscreened_plasma_energy_of_free_electrons_eV": 2.66, "least_unscreened_plasma_energy_over_polarisations_eV": 2.17, "polarisation_of_plasmon_and_onset": "along a", "lowest_plasmon_eV": 13.64, "interband_onset_eV": null, "reflectance_percent": {"450 nm": 50, "550 nm": 48, "633 nm": 49, "650 nm": 49}, "permittivity_at_633_nm": {"ε1": 6.9, "ε2": 20}, "interband_ε2": {"0.5 eV": 24, "0.75 eV": 12, "1 eV": 17, "1.25 eV": 26, "1.5 eV": 23, "2 eV": 20, "3 eV": 16, "5 eV": 9.7}, "colour_CIELAB": {"L*": 75, "a*": 2, "b*": -2, "C*": 2}, "sunlight_absorbed_by_an_opaque_piece_percent": 50, "daylight_through_a_10_nm_film_percent": 24, "width_of_hyperbolic_range_eV": 0.0, "absorption_of_a_small_sphere_in_water_um2_per_um3": {"400 to 700 nm": 12, "700 to 1350 nm": 4.4}, "mean_interband_ε2_from_800_to_2500_nm": 19}, "structure": {"cell": {"a": 4.551, "b": 6.839, "c": 14.97}, "sites": [["La", "2a", 0, 0, 0], ["La", "4j", 0.5, 0, 0.3694], ["Cu", "8l", 0, 0.3182, 0.344], ["Sn", "4i", 0, 0, 0.2172], ["Ge", "4h", 0, 0.185, 0.5]], "relaxed_in": "r²SCAN", "starting_structure": "a calculated one from the Open Quantum Materials Database"}, "ground_state": {"method": "r²SCAN", "program": "dft", "energy_above_hull_meV_per_atom": 0, "magnetic_order": "none"}, "notes_on_the_results": {"notes": ["The free electrons' plasma energy is 2.66 eV (3.4 along a, 2.2 along b and 2.2 along c). The plasmon is given for light polarised along a, where the crystal conducts best. That polarisation's ε₁ first rises through zero at 0.79 eV, but with an ε₂ of 12 that is too damped to count as a plasmon. The lowest zero that is sharp, or has little loss, is the plasmon at 13.64 eV.", "Up to 8 eV, the mean ε₂ of the transitions between bands has a local peak of 26 at 1.3 eV. For light polarised along a, the ε₂ of the transitions between bands is already over 1 at 0.3 eV, the lowest energy that is looked at, so no onset is given. A clear window, in which it stays under 1 just above the plasmon, is looked for only where the plasmon lies under 5 eV.", "At 633 nm, depending on the polarisation, it reflects 47% along a, 50% along b and 51% along c, a contrast of 5 points by the unrounded values.", "The absorption of a small sphere of it in water has no strong, clear peak between 0.5 and 5 eV, but rises to 54 μm² per μm³ by 5 eV. The sphere's plasmon needs ε₁ near −3.5 and a small ε₂.", "From 3.05 eV to 4.25 eV, ε₁ is negative for one polarisation and positive for another, and that is the widest of several such stretches. But to count as hyperbolic it has to be larger in size than ε₂ in both, and no such range is 0.05 eV wide. Within that stretch it comes nearest at 3.74 eV, where ε is 1.3 + 10i along a, −1.2 + 10i along b and −1.4 + 13i along c."]}, "run_times": {"this_property": ["r²SCAN single point with independent-particle optics (11 atoms, 320 k-points, 160-point k-mesh for the optics, 186 bands, k·p interpolation between the k-points): 2.2 min on 4 vCPUs (AMD EPYC)."]}}